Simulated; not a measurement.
{"formula": "LiSn2As2", "space_group": "R-3m", "property": "sound speeds, the Debye temperature, and rough estimates of the thermal conductivity", "method": {"name": "Christoffel's equation for sound, starting from the crystal as relaxed in r²SCAN", "program": "dft", "run_in": "r²SCAN", "by_quantity": ["Debye temperature, longitudinal speed of sound, transverse speed of sound: r²SCAN, from the elastic constants"], "in_general": "The elastic constants, from strained cells in the ground state's own method, give the speeds and the Debye temperature. Cahill's model gives the conductivity of a glass, and Slack's formula a rough one for the crystal, with no scattering calculated and the anharmonicity guessed from Poisson's ratio. In our test on 51 measured crystals, with r²SCAN's elastic constants, Slack's was typically off by a factor of 2.6, either way. The ground state's own program gives the stresses. Our own scripts fit the elastic constants to them, and apply the published formulas.", "caveats": ["r²SCAN has no long-range dispersion forces, so any speed that rests on contacts between neutral layers, chains or molecules is unsure.", "The real crystal has Sn in place of some of this Li. This is the ideal LiSn₂As₂."]}, "notes": ["r²SCAN has no long-range dispersion forces, so any speed that rests on contacts between neutral layers, chains or molecules is unsure."], "values": {"longitudinal_sound_speed_of_a_polycrystal_in_km/s": 3.21, "shear_sound_speed_of_a_polycrystal_in_km/s": 1.55, "Debye_mean_of_the_sound_speeds_in_km/s": 1.56, "highest_sound_speed_in_any_direction_in_km/s": 4.17, "lowest_sound_speed_in_any_direction_in_km/s": 0.81, "acoustic_impedance_of_a_polycrystal_in_MRayl": 17.7, "Debye_temperature_from_the_elastic_constants_in_K": 162, "least_lattice_thermal_conductivity_at_300_K_by_Cahill's_model_in_W/(m_K)": 0.41, "lattice_thermal_conductivity_at_300_K_by_Slack's_formula_in_W/(m_K)": null}, "structure": {"cell": {"a": 4.002, "c": 25.71}, "sites": [["Li", "3a", 0, 0, 0], ["Sn", "6c", 0, 0, 0.2145], ["As", "6c", 0, 0, 0.3985]], "relaxed_in": "r²SCAN", "starting_structure": "a calculated one, made by putting other elements into a structure from the Materials Project or the Crystallography Open Database and relaxing it with the learned potential PET-OMat"}, "notes_on_the_results": {"notes": ["Sound, from the elastic constants by the DFT code's r²SCAN: in a polycrystal 3.21 km/s lengthwise and 1.55 in shear, from a bulk modulus of 39.0 GPa, a shear modulus of 13.3 GPa and a density of 5.51 g/cm³. Its acoustic impedance is 17.7 MRayl.", "The three waves' speeds in km/s are 4.10, 2.43 and 0.81 along a; 2.85, 1.17 and 1.17 along c. Over all directions they range from 0.81 to 4.17.", "Debye temperature: 162 K, from a mean speed of 1.56 km/s, which is over the single crystal's directions and weights the slowest waves most.", "Cahill's model gives 0.41 W/(m K) at 300 K for the conductivity that its lattice would have as a glass, which is roughly the least that it could have.", "In r²SCAN it is a metal, whose electrons carry and scatter heat, so Slack's estimate is left out."]}, "run_times": {"this_calculation": ["r²SCAN relaxation in a fixed cell for the elastic constants, 4 runs (5 atoms, 17×17×17 k-mesh): from 1.9 min to 6.3 min (both of those: 5 steps) on 16 vCPUs, summing to 12 min."]}}